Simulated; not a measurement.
{"formula": "La5Mg4Ag4", "space_group": "I4/m", "property": "Bader charges", "method": {"name": "r²SCAN, with Bader's analysis of the density", "program": "our DFT code", "known_error": "In our tests on over 100 crystals, our DFT code's and VASP's mean charges of an element differed by 0.01 e in the median, and by about 0.3 e at most, in perchlorates, where our DFT code's match a calculation with all the electrons."}, "notes": ["Sites are numbered by element in the order of the structure's list, and are given only where an element's atoms differ by 0.05 e or more.", "A Bader charge is not an oxidation state: in a salt it's usually smaller, and in an alloy it also counts how the atoms share the space.", "Our own script averages the atoms' charges, and gives any maximum of the density on a bond between two like atoms of a non-metal or metalloid to those atoms.", "Electrons between the atoms, as in an electride, count as an atom's unless the density has a maximum there."], "structure": {"cell": {"a": 12.041, "c": 4.884}, "sites": [["La", "2a", 0, 0, 0], ["La", "8h", 0.2949, 0.3732, 0], ["Mg", "8h", 0.1005, 0.5798, 0], ["Ag", "8h", 0.0637, 0.2592, 0]], "relaxed_in": "r²SCAN", "starting_structure": "a calculated one from the Alexandria database"}, "values": {"mean_charges_e": {"La": 1.04, "Mg": 0.98, "Ag": -2.28}, "charges_of_unlike_sites_e": {"La1": 0.7, "La2": 1.12}, "mean_basin_volumes_Å3": {"La": 28.8, "Mg": 12.7, "Ag": 39.8}}, "ground_state": {"method": "r²SCAN", "program": "our DFT code", "energy_above_hull_meV_per_atom": 47, "magnetic_order": "none"}, "run_times": {"this_property": ["Our DFT code, r²SCAN single point with Bader charges (13 atoms, 320 k-points): 16 s on 16 vCPUs (AMD EPYC)."]}}